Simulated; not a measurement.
{"formula": "Cu3Mg3(AsO4)4", "space_group": "P2_1/c", "property": "band gap", "method": {"name": "HSE06, without phonons or spin–orbit coupling", "program": "dft", "known_error": "In our tests on nine magnetic oxides of copper, HSE06's gap was always wider than the measured one, by 1.4 eV on average."}, "notes": ["The least direct gap is taken within one spin.", "HSE06's band edges were sought on its k-mesh, at points where the ground state's bands lie at or near their edges, and where its own levels pointed to a narrower gap. So a place that symmetry doesn't fix is usually taken from those bands, and is only rough.", "Excitations within a partly filled d shell can absorb light far below this gap.", "Coordinates of k are in the reciprocal axes of the conventional cell.", "The remaining notes are on the crystal's structure and ground state.", "r²SCAN can choose the wrong magnetic order, or give one to a crystal that really has none."], "caution": "The crystal's structure or ground state is in some doubt; see the notes after the results.", "values": {"band_gap_eV": 3.68, "gap_type": "indirect", "valence_top_at": "zone-boundary point k = (0.5, 0, 0)", "conduction_bottom_at": "zone-boundary point k = (0, 0.5, 0.5)", "least_direct_gap_eV": 3.81, "least_direct_gap_at": "near k = (0.34, 0.46, 0.19)", "sizes_of_the_largest_moments_within_atomic_spheres_μB": {"Cu": 0.77}}, "structure": {"cell": {"a": 8.538, "b": 5.064, "c": 15.556, "beta": 112.03}, "sites": [["Cu", "2a", 0, 0, 0], ["Cu", "4e", 0.2973, 0.0022, 0.6231], ["Mg", "2d", 0.5, 0, 0.5], ["Mg", "4e", 0.1861, 0.5446, 0.7096], ["As", "4e", 0.085, 0.4983, 0.899], ["As", "4e", 0.4636, 0.5122, 0.3503], ["O", "4e", -0.0023, 0.195, 0.1052], ["O", "4e", 0.0697, 0.7089, 0.089], ["O", "4e", 0.1028, 0.0899, 0.3015], ["O", "4e", 0.2579, 0.068, 0.494], ["O", "4e", 0.3117, 0.5954, 0.2444], ["O", "4e", 0.3464, 0.109, 0.1536], ["O", "4e", 0.4069, 0.6805, 0.4245], ["O", "4e", 0.4775, 0.1831, 0.3693]], "relaxed_in": "r²SCAN", "starting_structure": "a calculated one from the Materials Project"}, "ground_state": {"method": "r²SCAN", "program": "dft", "energy_above_hull_meV_per_atom": 15, "band_gap_eV": 1.3, "magnetic_order": "ferrimagnetic", "kind_of_order_is_decided_in_this_method": false}, "notes_on_the_results": {"notes": ["Both edges belong to the majority spin.", "The remaining notes are on the crystal's structure and ground state.", "The magnetic order is undecided, since the lowest states are too close to rank with confidence.", "The gap depends on the order: in r²SCAN and on the same k-points, another state, with opposed spins and no net moment, has a gap that is 0.20 eV wider."]}, "run_times": {"this_property": ["HSE06 single point with band energies (52 atoms, 12 k-points, bands at 7 k-points, spin-polarised): 3.8 min on 32 vCPUs (Intel Xeon)."]}}